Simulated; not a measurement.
{"series": "the Al 2p line of Al that is bonded to three O and one As at an interface, from that of the amorphous Al₂O₃ there, by the stack", "what_changes": "the stack, and the atom's own place and strain", "about": "These values are gathered from the members' own records, and the series may have further members that aren't given here. A pair of members is compared in the methods that have both. The methods disagree on it if two put it in opposite orders, each by more than any stated margin, and it's otherwise too close to tell if one is within that margin. Signs are counted likewise. A percentage is null where the mean size is within the margin. Agreement between methods doesn't show that they're right.", "quantities": [{"quantity": "its shift, in eV", "methods_and_checks": [{"for": ["Al130 in a stack of Al₂O₃ on As-terminated In₀.₅Ga₀.₅As(001), 1.1 Å into the amorphous Al₂O₃ from interface 2", "Al135 in a stack of Al₂O₃ on As-terminated In₀.₅Ga₀.₅As(001), 0.6 Å into the amorphous Al₂O₃ from interface 1", "Al221 in a stack of Al₂O₃ on In₀.₅Ga₀.₅As(110), 1.3 Å into the amorphous Al₂O₃ from interface 2"], "about": "XPS binding energies by ΔSCF in VASP 6.6.1, with plane waves to 420 eV and PAW potentials, in the screened hybrid HSE06, the meta-GGA r²SCAN and the GGA PBEsol, each self-consistent. A binding energy is the total energy with one core electron taken from one atom, less the ground state's, with the atoms held. The valence electrons relax about the hole. The hole is spherical and has no spin, and the other core electrons are frozen, so there are no multiplets, spin–orbit splittings, satellites or widths. The structures were relaxed beforehand in our DFT code's HSE06. The runs have the one k-point (¼, ¼, ¼). The electron leaves the cell, and the hole's periodic images are removed by this study's own solution of Komsa and Pasquarello's model, with the layers' calculated optical permittivities. That leaves a lone hole at its nearest interface, with the thick layer on each side going on for ever, and with any layer of under 8.5 Å between them as it is. No layer has free carriers. Each binding energy is calculated as a difference from the same line in a gas, and put on an absolute scale by the measured Al 2p at 79.33 eV in Al(C₅H₇O₂)₃ (as given in Schaaf, Lawrence Berkeley Laboratory preprint LBL-4176, 1975, on an old scale that is probably about 0.2 eV low). A shift uses no measured value. The valence edge of In₀.₅Ga₀.₅As is its bulk's, at the layer's middle in the clean stack, in each functional's own bands, and a crystal's includes spin–orbit coupling. Its distance from this cell's last filled level is our DFT code's, with r²SCAN's for PBEsol. A measurement from the Fermi level is higher by that level's height over the edge. Against measurements, this study's HSE06 values (r²SCAN's at metals) were off on average by 0.32 eV (28.4%) in 55 shifts of atoms at interfaces or defects (with the right sign in 50 of the 51 of 0.3 eV or more), 0.33 eV (12.1%) in 16 shifts between layers (with the right sign in 16 of the 16 of 0.3 eV or more) and 0.42 eV (42% of a typical shift of 1 eV) in 38 lines counted from another element's or from a metal's Fermi level. Our marks are 25% with nine right signs in ten for each of the first two groups, and 0.5 eV for the third. By those, the first misses. Without GeO₂'s values, whose miss led us to change Ge's PAW file, the first group was 0.29 eV (26.6%) off, and the first misses. 49 more measured values have no calculated one. A measured peak's assignment to a bonding is itself often inferred, and some were measured on another shell, as Ga's and Ge's 3d. As a test of the frozen core, HSE06's shifts between gas molecules were set against all-electron ΔSCF in PySCF: Al 2p was, on average over 2 shifts, 0.15 eV (12%) off. Each value is one atom's, in one small model, and atoms of one bonding differ by a few tenths of an eV in a glass. The core is frozen but for the hole."}, {"for": ["Al185 in a stack of Al₂O₃ on As-terminated GaAs(001), 0.9 Å into the amorphous Al₂O₃ from interface 2", "Al242 in a stack of Al₂O₃ on As-terminated GaAs(001), 1.3 Å into the amorphous Al₂O₃ from interface 1"], "about": "XPS binding energies by ΔSCF in VASP 6.6.1, with plane waves to 420 eV and PAW potentials, in the screened hybrid HSE06, the meta-GGA r²SCAN and the GGA PBEsol, each self-consistent. A binding energy is the total energy with one core electron taken from one atom, less the ground state's, with the atoms held. The valence electrons relax about the hole. The hole is spherical and has no spin, and the other core electrons are frozen, so there are no multiplets, spin–orbit splittings, satellites or widths. The structures were relaxed beforehand in our DFT code's HSE06. The runs have the one k-point (¼, ¼, ¼). The electron leaves the cell, and the hole's periodic images are removed by this study's own solution of Komsa and Pasquarello's model, with the layers' calculated optical permittivities. That leaves a lone hole at its nearest interface, with the thick layer on each side going on for ever, and with any layer of under 8.5 Å between them as it is. No layer has free carriers. Each binding energy is calculated as a difference from the same line in a gas, and put on an absolute scale by the measured Al 2p at 79.33 eV in Al(C₅H₇O₂)₃ (as given in Schaaf, Lawrence Berkeley Laboratory preprint LBL-4176, 1975, on an old scale that is probably about 0.2 eV low). A shift uses no measured value. The valence edge of GaAs is its bulk's, at the layer's middle in the clean stack, in each functional's own bands, and a crystal's includes spin–orbit coupling. Its distance from this cell's last filled level is our DFT code's, with r²SCAN's for PBEsol. A measurement from the Fermi level is higher by that level's height over the edge. Against measurements, this study's HSE06 values (r²SCAN's at metals) were off on average by 0.32 eV (28.4%) in 55 shifts of atoms at interfaces or defects (with the right sign in 50 of the 51 of 0.3 eV or more), 0.33 eV (12.1%) in 16 shifts between layers (with the right sign in 16 of the 16 of 0.3 eV or more) and 0.42 eV (42% of a typical shift of 1 eV) in 38 lines counted from another element's or from a metal's Fermi level. Our marks are 25% with nine right signs in ten for each of the first two groups, and 0.5 eV for the third. By those, the first misses. Without GeO₂'s values, whose miss led us to change Ge's PAW file, the first group was 0.29 eV (26.6%) off, and the first misses. 49 more measured values have no calculated one. A measured peak's assignment to a bonding is itself often inferred, and some were measured on another shell, as Ga's and Ge's 3d. As a test of the frozen core, HSE06's shifts between gas molecules were set against all-electron ΔSCF in PySCF: Al 2p was, on average over 2 shifts, 0.15 eV (12%) off. Each value is one atom's, in one small model, and atoms of one bonding differ by a few tenths of an eV in a glass. The core is frozen but for the hole."}], "members": [{"member": "Al130 in a stack of Al₂O₃ on As-terminated In₀.₅Ga₀.₅As(001), 1.1 Å into the amorphous Al₂O₃ from interface 2", "note": "Its faces' As was allowed to bond to the film's metal but not to O, which sets a large dipole. Seven As atoms there are threefold. In HSE06 the film's bands, and probably its defects' levels with them, lie 1.7 eV lower against the channel than on a cation-terminated (001) face, and the barrier for electrons is 1.1 eV in place of 2.8. Measured barriers are nearer the latter.", "HSE06": -1.22, "r²SCAN": -1.23, "PBEsol": -1.1}, {"member": "Al135 in a stack of Al₂O₃ on As-terminated In₀.₅Ga₀.₅As(001), 0.6 Å into the amorphous Al₂O₃ from interface 1", "note": "Its faces' As was allowed to bond to the film's metal but not to O, which sets a large dipole. Seven As atoms there are threefold. In HSE06 the film's bands, and probably its defects' levels with them, lie 1.7 eV lower against the channel than on a cation-terminated (001) face, and the barrier for electrons is 1.1 eV in place of 2.8. Measured barriers are nearer the latter.", "HSE06": -0.98, "r²SCAN": -1.0, "PBEsol": -0.89}, {"member": "Al185 in a stack of Al₂O₃ on As-terminated GaAs(001), 0.9 Å into the amorphous Al₂O₃ from interface 2", "note": "Its faces' As was allowed to bond to the film's metal but not to O, which sets a large dipole. Eight As atoms there are threefold. In HSE06 the film's bands, and probably its defects' levels with them, lie 1.0 eV lower against the channel than on a cation-terminated (001) face, and the barrier for electrons is 0.4 eV in place of 1.4. Measured barriers are nearer the latter.", "HSE06": -0.97, "r²SCAN": -0.98, "PBEsol": -0.88}, {"member": "Al221 in a stack of Al₂O₃ on In₀.₅Ga₀.₅As(110), 1.3 Å into the amorphous Al₂O₃ from interface 2", "note": "Its faces' As was allowed to bond to the film's metal but not to O, which sets a large dipole. Six As and two Ga atoms there are threefold. In HSE06 the film's bands, and probably its defects' levels with them, lie 1.5 eV lower against the channel than on a cation-terminated (001) face, and the barrier for electrons is 1.2 eV in place of 2.8. Measured barriers are nearer the latter.", "HSE06": -1.45, "r²SCAN": -1.46, "PBEsol": -1.37}, {"member": "Al242 in a stack of Al₂O₃ on As-terminated GaAs(001), 1.3 Å into the amorphous Al₂O₃ from interface 1", "note": "Its faces' As was allowed to bond to the film's metal but not to O, which sets a large dipole. Eight As atoms there are threefold. In HSE06 the film's bands, and probably its defects' levels with them, lie 1.0 eV lower against the channel than on a cation-terminated (001) face, and the barrier for electrons is 0.4 eV in place of 1.4. Measured barriers are nearer the latter.", "HSE06": -0.55, "r²SCAN": -0.57, "PBEsol": -0.5}], "agreement": {"margin": 0.1, "all methods": {"on_each_member's_sign": {"agree": 5, "disagree": 0}, "on_each_pair's_order": {"agree": 9, "disagree": 0, "too_close_to_tell": 1}}, "r²SCAN against HSE06": {"on_each_member's_sign": {"agree": 5, "disagree": 0}, "on_each_pair's_order": {"agree": 9, "disagree": 0, "too_close_to_tell": 1}, "mean_difference": -0.014, "mean_absolute_difference_as_percent_of_the_mean_size": 1.4, "mean_absolute_difference_in_changes_between_members_as_percent_of_their_mean_size": 1.5}, "PBEsol against HSE06": {"on_each_member's_sign": {"agree": 5, "disagree": 0}, "on_each_pair's_order": {"agree": 9, "disagree": 0, "too_close_to_tell": 1}, "mean_difference": 0.086, "mean_absolute_difference_as_percent_of_the_mean_size": 8.3, "mean_absolute_difference_in_changes_between_members_as_percent_of_their_mean_size": 7.3}}}]}